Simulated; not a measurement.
{"material": "GaN with Zn on 4.17% of the cation sites and Ta on 2.08% of the cation sites, stress-free", "series": ["GaN with 2 X on cation sites and 1 Ta on cation sites, in a cell of 48 formula units, stress-free: the element X changes", "GaN with 2 Zn on cation sites and 1 X on cation sites, in a cell of 48 formula units, stress-free: the element X changes", "GaN with 2n Zn on cation sites and n Ta on cation sites, in a cell of 48 formula units, stress-free: the number n changes"], "method": "Plane-wave PAW DFT in our DFT code, with static nuclei, in a neutral periodic cell of 48 formula units, Ga45Zn2TaN48. Structures were searched with the learned potential PET-MAD, which also proposed the steps, and relaxed on r²SCAN+rVV10's forces at the k-point (¼, ¼, ¼). Values in r²SCAN, PBEsol and LDA are each relaxed again in that functional, on its own lattice, and HSE06's are single points on the r²SCAN+rVV10 structures. Energies, gaps and charges are taken on four k-points that include Γ, after a search for lower electronic states, which also tries spin in the main method, and in the others if the gap is narrow. A gap is between the last filled and the first empty level there, a defect's included. The smooth cutoff is centred at 570 eV, or 510 eV in HSE06. The cell's size and c/a are free, and it keeps its hexagonal shape. The cations are in one fixed quasi-random arrangement. Coordinations are Hoppe's effective ones, with their weighted bond lengths. The dopants' and vacancies' sites aren't searched again in the reversed state, so it can differ in energy. Uniform reversal is a climbing elastic band on which the columns of atoms along c are held in step. The atoms are otherwise free. A barrier is its top over the starting state. That top wasn't tested for a second unstable direction, so a lower way may lie beside it. The polarisation is half the charge that a reversal moves along c, by Berry phases. Those phases, and the images' and the reversed state's energies, are at (¼, ¼, ¼). The steepest slope is the field along c at which the band's own path would run downhill throughout. Nothing is relaxed in a field, so it only estimates the intrinsic coercive field. Real films switch by nuclei and moving walls, at lower fields. The free path holds no atoms, and its barrier depends on the cell's size. It was searched with PET-MAD, on which its way between the saddles rests. The other methods have only the saddle that is highest in the main one.", "known_errors": ["The checks against measurements give mean differences, for r²SCAN+rVV10 unless another method is named. Our marks were set beforehand. A value's is in brackets, and changes between compositions or stresses have to be within 50% of their size, with 80% going the right way.", "The polarisation, against the remanent one of AlScN, AlBN, AlYN, AlGdN, GaScN and ZnMgO films: 7% off on 15 values (mark 10%); the changes are 37% off; 6 of 6 go the right way. This met our marks.", "The steepest slope of a uniform reversal's energy against its polarisation, in stress-free cells, against alloy films' coercive fields: 4.0 times as large on 9 values (mark 50%). This missed our marks. In clamped AlScN it's 6 times. Films switch by nuclei and moving walls.", "That slope's relative changes, against those of coercive fields: the changes are 39% off; 12 of 14 go the right way. This met our marks.", "Barriers have no measured values. Other dopants weren't checked, nor the effects of vacancies.", "VASP's r²SCAN+rVV10 differs by 1% on 6 barriers (of 228 meV per formula unit on average).", "In undoped crystals, on 24 barriers (of 409 meV per formula unit on average), the differences from the RPA are 3% for r²SCAN+rVV10, 4% for r²SCAN, 8% for PBEsol, 4% for LDA and 2% for HSE06.", "The free path is searched twice, the second time harder, and the lower sound one is kept. ", "Our DFT code warns that the Berry phases' mesh is coarse, but 2×2×4 k-points changed 7 polarisations by 0.2% at most.", "Another quasi-random arrangement of the dopants changed 12 uniform barriers by 4% on average, and 19 meV per formula unit at most."], "starting_state": {"r²SCAN+rVV10": {"a_A": 3.187, "c_A": 5.183, "c_over_a": 1.626, "mean_u": 0.377, "least_and_most_buckling_of_a_column_A": [0.61, 0.66], "volume_per_cation_site_A3": 22.79, "by_element": {"Ga": {"coordination": 4.0, "bond_A": 1.944, "bader_charge_e": 1.67}, "Zn": {"coordination": 4.0, "bond_A": 2.019, "bader_charge_e": 1.12}, "Ta": {"coordination": 4.0, "bond_A": 1.946, "bader_charge_e": 2.52}, "N": {"coordination": 4.0, "bond_A": 1.947, "bader_charge_e": -1.66}}}, "gap_eV": {"r²SCAN+rVV10": 2.12, "HSE06": 3.04}}, "uniform_reversal": {"by the layered hexagonal structure": {"motion": "Each buckled layer flattens, and buckles the other way.", "barrier_meV_per_formula_unit": {"r²SCAN+rVV10": 443.6, "r²SCAN": 449.3, "PBEsol": 422.2, "LDA": 439.1, "HSE06": 443.7}, "polarisation_uC_per_cm2": {"r²SCAN+rVV10": 133.1, "r²SCAN": 132.4, "PBEsol": 132.7, "LDA": 135.5}, "steepest_slope_as_a_field_there_and_back_MV_per_cm": {"r²SCAN+rVV10": [37.1, 37.0], "r²SCAN": [35.6, 35.5], "PBEsol": [35.4, 35.4], "LDA": [36.9, 37.0]}, "reversed_state's_energy_meV_per_formula_unit": {"r²SCAN+rVV10": 0.7, "r²SCAN": 0.7, "PBEsol": 0.6, "LDA": 0.7}, "r²SCAN+rVV10": {"anions'_mean_travel_against_the_cations_A": 1.274, "effective_charge_of_an_anion_over_that_travel_e": -2.97, "images": {"charge_switched_uC_per_cm2": [0.0, 7.0, 18.7, 37.9, 64.7, 97.4, 133.2, 168.9, 201.6, 228.2, 247.4, 259.2, 266.2], "energy_meV_per_formula_unit": [0.0, 23.6, 85.4, 179.2, 296.6, 401.9, 444.2, 401.9, 296.3, 179.8, 86.4, 24.4, 0.7], "largest_force_left_eV_per_A": 0.07}}, "top": {"r²SCAN+rVV10": {"a_A": 3.308, "c_A": 4.717, "c_over_a": 1.426, "mean_u": 0.5, "least_and_most_buckling_of_a_column_A": [0.0, 0.0], "volume_per_cation_site_A3": 22.35, "by_element": {"Ga": {"coordination": 3.5, "bond_A": 1.937, "bader_charge_e": 1.7}, "Zn": {"coordination": 3.2, "bond_A": 1.98, "bader_charge_e": 1.14}, "Ta": {"coordination": 4.1, "bond_A": 1.975, "bader_charge_e": 2.56}, "N": {"coordination": 3.5, "bond_A": 1.939, "bader_charge_e": -1.7}}}, "gap_eV": {"r²SCAN+rVV10": 1.83, "HSE06": 2.66}}}}, "lowest_free_path_found": {"search": "PET-MAD relaxed 10 paths, towards 1 reversed state. The one that was kept, by its r²SCAN+rVV10 top, began as the route by the layered hexagonal structure, taken by single columns. It has 19 high summits in PET-MAD, of which r²SCAN+rVV10 refined 1.", "barrier_meV_per_formula_unit": {"r²SCAN+rVV10": 116.5, "r²SCAN": 110.2, "PBEsol": 109.1, "LDA": 117.0, "HSE06": 106.5}, "r²SCAN+rVV10": {"barrier_eV_per_cell": 5.59, "barrier_over_the_lowest_uniform_one": 0.26, "columns_at_the_top": {"under a fifth of the way": 10, "on their way": 1, "over four fifths of the way": 13}}, "top": {"r²SCAN+rVV10": {"a_A": 3.2, "c_A": 5.269, "c_over_a": 1.647, "mean_u": 0.5151, "least_and_most_buckling_of_a_column_A": [-0.69, 0.7], "volume_per_cation_site_A3": 23.36, "by_element": {"Ga": {"coordination": 3.9, "bond_A": 1.94, "bader_charge_e": 1.67}, "Zn": {"coordination": 4.0, "bond_A": 2.018, "bader_charge_e": 1.12}, "Ta": {"coordination": 4.0, "bond_A": 1.944, "bader_charge_e": 2.52}, "N": {"coordination": 3.9, "bond_A": 1.944, "bader_charge_e": -1.67}}}, "gap_eV": {"r²SCAN+rVV10": 2.03, "HSE06": 2.91}}}, "changes": {"from": "GaN, stress-free", "the barrier to uniform reversal by the layered hexagonal structure, in meV per formula unit": {"r²SCAN+rVV10": -46.6, "r²SCAN": -46.1, "PBEsol": -45.9, "LDA": -47.9, "HSE06": -46.0, "methods_agree_on_the_sign": "yes"}, "the barrier on the lowest free path found, in meV per formula unit": {"r²SCAN+rVV10": -9.7, "r²SCAN": -9.8, "PBEsol": -9.4, "LDA": -9.6, "HSE06": -9.9, "methods_agree_on_the_sign": "yes"}, "the polarisation that reverses by the layered hexagonal structure, in μC/cm²": {"r²SCAN+rVV10": -1.1, "r²SCAN": -1.1, "PBEsol": -1.0, "LDA": -1.1, "methods_agree_on_the_sign": "yes"}}, "r²SCAN+rVV10_structure_at_the_top_by_the_layered_hexagonal_structure": {"cell_A": [[9.924, 0.0, 0.0], [0.0, 11.46, 0.0], [0.0, 0.0, 9.435]], "fractional_positions": {"Ga": "0.0022 0.0001 0.9703; 0.1686 0.2495 0.9691; 0.0012 0.1676 0.2188; 0.1679 0.4166 0.2186; 0.0002 0.0008 0.4684; 0.1666 0.2515 0.4696; 0.0006 0.1675 0.7198; 0.1663 0.4161 0.7199; 0.0000 0.4991 0.9708; 0.1668 0.7524 0.9693; 0.0035 0.6657 0.2186; 0.1680 0.9180 0.2268; 0.9992 0.4991 0.4677; 0.1658 0.7499 0.4693; 0.0027 0.6648 0.7199; 0.1673 0.9180 0.7117; 0.3327 0.0008 0.9696; 0.4985 0.2497 0.9623; 0.3339 0.1662 0.2268; 0.4973 0.4132 0.2188; 0.5005 0.2516 0.4762; 0.3329 0.1646 0.7119; 0.3344 0.4993 0.9636; 0.4977 0.7526 0.9570; 0.3296 0.6648 0.2191; 0.4968 0.9197 0.2270; 0.3344 0.4992 0.4748; 0.4988 0.7500 0.4814; 0.3297 0.6659 0.7192; 0.4988 0.9204 0.7117; 0.6652 0.9992 0.9714; 0.8328 0.2485 0.9699; 0.6647 0.1666 0.2187; 0.8343 0.4139 0.2180; 0.6676 0.9999 0.4672; 0.8329 0.2488 0.4685; 0.6667 0.1655 0.7198; 0.8368 0.4151 0.7205; 0.6646 0.4970 0.9502; 0.8358 0.7516 0.9578; 0.8353 0.9201 0.2189; 0.6657 0.4971 0.4882; 0.8357 0.7514 0.4809; 0.6678 0.6682 0.7195; 0.8342 0.9205 0.7197", "Zn": "0.3328 0.0012 0.4691; 0.4968 0.4144 0.7194", "Ta": "0.6669 0.6658 0.2187", "N": "0.0010 0.0013 0.2198; 0.1669 0.2505 0.2201; 0.9997 0.1673 0.4692; 0.1657 0.4185 0.4688; 0.0001 0.0010 0.7189; 0.1663 0.2502 0.7186; 0.0004 0.1669 0.9694; 0.1665 0.4168 0.9697; 0.9993 0.4997 0.2178; 0.1666 0.7505 0.2203; 0.9983 0.6656 0.4686; 0.1622 0.9144 0.4689; 0.0000 0.4998 0.7207; 0.1654 0.7510 0.7183; 0.9997 0.6667 0.9700; 0.1651 0.9161 0.9698; 0.3324 0.0005 0.2052; 0.4998 0.2474 0.2199; 0.3331 0.1718 0.4709; 0.5019 0.4185 0.4535; 0.3328 0.9986 0.7337; 0.5008 0.2453 0.7184; 0.3331 0.1681 0.9681; 0.5012 0.4169 0.9846; 0.3321 0.5008 0.2186; 0.4976 0.7494 0.2199; 0.3337 0.6669 0.4698; 0.5044 0.9135 0.4674; 0.3291 0.5020 0.7198; 0.5015 0.7494 0.7181; 0.3337 0.6676 0.9685; 0.5012 0.9153 0.9715; 0.6667 0.9991 0.2197; 0.8330 0.2487 0.2182; 0.6671 0.1661 0.4694; 0.8321 0.4162 0.4675; 0.6674 0.9988 0.7189; 0.8332 0.2499 0.7204; 0.6663 0.1657 0.9691; 0.8318 0.4165 0.9710; 0.6684 0.4996 0.2186; 0.8358 0.7508 0.2186; 0.6682 0.6657 0.4560; 0.8339 0.9158 0.4670; 0.6718 0.5040 0.7197; 0.8335 0.7509 0.7199; 0.6667 0.6667 0.9821; 0.8338 0.9166 0.9716"}}, "run_times": ["one route's r²SCAN+rVV10 relaxations and elastic bands in our DFT code, with starts and steps from PET-MAD (96 atoms): 1,914 s on 8 vCPUs (Intel Xeon).", "a search for paths with PET-MAD, and its r²SCAN+rVV10 saddles in our DFT code, 2 runs (96 atoms): 1,947 to 5,962 s each on 16 vCPUs (AMD EPYC, Intel Xeon).", "r²SCAN+rVV10 single points in our DFT code, with a search for lower electronic states and Bader charges (96 atoms): 1,025 s on 8 vCPUs (AMD EPYC).", "the phases, bands and saddle relaxed again in r²SCAN, in our DFT code, with steps from PET-MAD (96 atoms): 994 s on 8 vCPUs (Intel Xeon).", "r²SCAN single points in our DFT code, with a search for lower electronic states (96 atoms): 908 s on 8 vCPUs (Intel Xeon).", "the phases, bands and saddle relaxed again in PBEsol, in our DFT code, with steps from PET-MAD (96 atoms): 876 s on 8 vCPUs (Intel Xeon).", "PBEsol single points in our DFT code, with a search for lower electronic states (96 atoms): 203 s on 8 vCPUs (Intel Xeon).", "the phases, bands and saddle relaxed again in LDA, in our DFT code, with steps from PET-MAD (96 atoms): 699 s on 8 vCPUs (Intel Xeon).", "LDA single points in our DFT code, with a search for lower electronic states (96 atoms): 309 s on 8 vCPUs (Intel Xeon).", "HSE06 single points in our DFT code, with a search for lower electronic states (96 atoms): 62 s on one H100.", "r²SCAN+rVV10 single points in our DFT code, with a search for lower electronic states and Berry phases (96 atoms): 583 s on 8 vCPUs (AMD EPYC).", "r²SCAN single points in our DFT code, with a search for lower electronic states and Berry phases (96 atoms): 709 s on 8 vCPUs (Intel Xeon).", "PBEsol single points in our DFT code, with a search for lower electronic states and Berry phases (96 atoms): 795 s on 8 vCPUs (Intel Xeon).", "LDA single points in our DFT code, with a search for lower electronic states and Berry phases (96 atoms): 221 s on 8 vCPUs (Intel Xeon)."]}